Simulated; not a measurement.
{"formula": "LaCu2PuO2Te2", "space_group": "P4mm", "property": "relaxed structure and formation energy", "method": {"name": "r²SCAN", "program": "dft", "known_error": "On compounds of Pa to Cm in our tests, with or without rVV10, it missed over 50 measured formation enthalpies by 0.07 to 0.08 eV per atom and 147 volumes by 2.2% on average."}, "notes": ["A learned potential took the relaxation's first steps, and DFT finished it. No distortion of lower symmetry was looked for, except any that an order of spins or orbitals brings, so the crystal may be unstable against one.", "The values with spin–orbit coupling rest on a further run, with no atom moved and the spins started along c. All the others leave it out. With Pa to Cm we haven't tested the coupling's effect on the formation energy against measurement, and it can differ much between functionals and between programs.", "The hull is built from a list of measured and predicted phases of these elements, in the same method. Most of those were relaxed by a learned potential and then loosely by DFT, which in a few left the potential's cell as it was.", "In our tests the cohesive energies of 22 transition metals missed by 0.4 eV per atom on average, and a compound carries its elements' errors in proportion.", "In our tests the cohesive energies of Th to Cm missed by up to 1 eV per atom.", "The density takes Pu's mass number as 244.", "A label such as Te1 counts that element's sites, in the structure's order.", "Our list of phases has no other structure of this formula, so none was compared.", "A partly filled 5f shell has several states in r²SCAN, and a calculation can end in one that is up to 0.1 eV per atom above the lowest, with another gap and another ranking of the magnetic orders.", "The moments on plutonium are the spins alone, without the orbital moment, which opposes the spin and is usually as large or larger. The real moments on plutonium, and their order, may be quite different, or they may vanish. With five 5f electrons plutonium's real moment is about 1 μB at most, and with six it is zero, so a larger spin here doesn't mean a larger real moment.", "Plutonium has no stable isotope, so this crystal is radioactive.", "r²SCAN can choose the wrong magnetic order, or give one to a crystal that really has none."], "caution": "Some of these results are doubtful; see the notes after them.", "structure": {"cell": {"a": 4.134, "c": 9.368}, "sites": [["La", "1a", 0, 0, 0], ["Cu", "2c", 0.5, 0, 0.3746], ["Pu", "1b", 0.5, 0.5, 0.7497], ["O", "2c", 0.5, 0, 0.8685], ["Te", "1a", 0, 0, 0.5495], ["Te", "1b", 0.5, 0.5, 0.197]], "relaxed_in": "r²SCAN", "before_relaxation": {"source": "a calculated one from the Open Quantum Materials Database", "space_group": "P4mm", "cell": {"a": 4.143, "c": 9.361}, "sites": [["La", "1a", 0, 0, 0], ["Cu", "2c", 0.5, 0, 0.3728], ["Pu", "1b", 0.5, 0.5, 0.7484], ["O", "2c", 0.5, 0, 0.8709], ["Te", "1a", 0, 0, 0.5512], ["Te", "1b", 0.5, 0.5, 0.1964]]}}, "values": {"formation_energy_eV_per_atom": -1.937, "energy_above_hull_meV_per_atom": 32, "cohesive_energy_eV_per_atom": 5.08, "band_gap_eV": 0.48, "gap_is_direct": true, "least_direct_gap_eV": 0.48, "density_g_per_cm3": 8.27, "volume_Å3_per_atom": 20.01, "magnetic_order": "antiferromagnetic", "kind_of_order_is_decided_in_this_method": true, "net_moment_μB_per_formula_unit": 0.0, "formation_energy_with_spin_orbit_eV_per_atom": -1.935, "band_gap_with_spin_orbit_eV": 0.42, "dimensions_of_bonding": 3, "is_polar": true, "nearest_neighbours_Å": {"Pu–O": 2.35, "La–O": 2.41, "Cu–Te": 2.64}, "neighbours": {"La": "4 O at 2.41 Å and 4 Te at 3.46 Å [LaO₄Te₄ square antiprism; 1 more Te at 4.22 Å]", "Cu": "4 Te (2 at 2.64 and 2 at 2.65 Å) and 4 Cu at 2.92 Å [CuTe₄ tetrahedron, angles 102 to 113°]", "Pu": "4 O at 2.35 Å and 4 Te at 3.47 Å [PuO₄Te₄ square antiprism]", "O": "2 Pu at 2.35 Å and 2 La at 2.41 Å", "Te1": "4 Cu at 2.64 Å and 4 Pu at 3.47 Å", "Te2": "4 Cu at 2.65 Å and 4 La at 3.46 Å"}, "shortest_distances_of_other_pairs_Å": {"La–Pu": 3.75}, "lowest_mixture_of_other_formulas": [{"formula": "Cu7Te4", "space_group": "P-3m1", "share_of_atoms": 0.344, "formation_energy_eV_per_atom": -0.081, "structure_is_from": "OQMD"}, {"formula": "La2O2Te", "space_group": "I4/mmm", "share_of_atoms": 0.312, "formation_energy_eV_per_atom": -3.302, "structure_is_from": "the Materials Project"}, {"formula": "Pu2O2Te", "space_group": "I4/mmm", "share_of_atoms": 0.312, "formation_energy_eV_per_atom": -2.911, "structure_is_from": "the Materials Project"}, {"formula": "Cu", "share_of_atoms": 0.031}], "energy_above_that_mixture_meV_per_atom": 32}, "notes_on_the_results": {"notes": ["Through its 4 O and 4 Te, La shares faces with 4 La, edges with 4 Cu and 4 Pu, and corners with 4 La and 8 Cu. Through its 4 Te, Cu shares edges with 2 La, 4 Cu and 2 Pu, and corners with 4 La, 4 Cu (Cu–Te–Cu 102 to 103°) and 4 Pu. Through its 4 O and 4 Te, Pu shares faces with 4 Pu, edges with 4 La and 4 Cu, and corners with 8 Cu and 4 Pu.", "The formation energy is relative to double hcp La, fcc Cu, distorted δ-Pu (not its usual form, antiferromagnetic in r²SCAN, unlike the real metal), O₂ molecules and trigonal Te.", "In its magnetic order, a distortion strains the crystal by up to 0.2%, which is averaged out in the structure that is given.", "Its gap is called direct or indirect in the zone of the magnetic cell, which is twice as large as the crystal's primitive cell and folds its bands. r²SCAN puts the filled 5f levels of plutonium too high and the empty ones too low, so the real gap may be much wider than r²SCAN's.", "Spin–orbit coupling changes the gap by at most a third, and on average narrows the direct gaps by under a third of the least one, so the bands are taken not to be inverted by it."]}, "run_times": {"relaxation_and_ground_state": ["The learned potential PET-OMat, first guess at the structure, which DFT may not use (8 atoms): 10 s on 4 vCPUs (AMD EPYC).", "r²SCAN single point, 12 runs (spin-polarised): from 22 s (8 atoms, 147 k-points, light settings) to 2.2 min (8 atoms, 300 k-points, light settings) on 4 vCPUs, summing to 12 min.", "r²SCAN single point, 7 runs (16 atoms, spin-polarised): from 16 s (150 k-points, light settings) to 11 min (288 k-points) on 16 vCPUs, summing to 13 min.", "r²SCAN relaxation, 3 runs (spin-polarised): from 1.9 min (8 atoms, 256 k-points, 8 steps) to 12 min (16 atoms, 288 k-points, 8 steps) on 16 vCPUs, summing to 18 min.", "r²SCAN single point with band energies, 4 runs (16 atoms, spin-polarised): from 1.7 min (40 k-points, bands at 14 k-points) to 5.0 min (288 k-points, bands at 33 k-points) on 16 vCPUs, summing to 15 min.", "r²SCAN+SOC single point with band energies, 2 runs (16 atoms, 40 k-points): 2.8 min (bands at 14 k-points) and 9.8 min (with a search for the band edges over many further k-points) on 16 vCPUs (AMD EPYC).", "Together these used 16 vCPU-hours."]}}